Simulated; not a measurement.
{"formula": "C6H10NNaO9S", "space_group": "P-1", "property": "band gap under pressure", "method": {"name": "r²SCAN+rVV10, from cells of slightly less and more volume with the shape and atoms relaxed, at 0 K", "program": "dft", "known_error": "In our tests of r²SCAN on nine mostly stiff crystals without moments, the gap's dE/d ln V was on average 1.0 eV from the measured one and its dE/dP 7 meV per GPa, though a soft crystal's error per GPa can be many times that."}, "notes": ["Its molecules, chains or layers are only weakly bound to one another, so the modulus, and any slope per GPa, is rough.", "The remaining notes are on the crystal's structure and ground state.", "The gap in r²SCAN+rVV10 is typically 20 to 30% too narrow, by our tests."], "caution": "Some of these results are doubtful; see the notes after them.", "values": {"gap_slope_with_pressure_meV_per_GPa": -32.0, "gap_slope_with_log_volume_eV": 0.72, "least_direct_gap_slope_with_log_volume_eV": 0.92, "hydrostatic_bulk_modulus_GPa": 22.6}, "structure": {"cell": {"a": 5.352, "b": 7.835, "c": 12.513, "alpha": 95.85, "beta": 94.92, "gamma": 96.77}, "sites": [["Na", "2i", 0.0707, 0.2867, 0.166], ["C", "2i", 0.2271, 0.844, 0.3954], ["C", "2i", 0.3102, 0.778, 0.301], ["C", "2i", 0.3443, 0.8188, 0.4967], ["C", "2i", 0.3617, 0.3436, 0.5994], ["C", "2i", 0.445, 0.275, 0.5029], ["C", "2i", 0.4838, 0.3176, 0.6964], ["O", "2i", 0.131, 0.7378, 0.0154], ["O", "2i", 0.1387, 0.397, 0.4077], ["O", "2i", 0.1877, 0.5086, 0.7917], ["O", "2i", 0.2441, 0.8878, 0.581], ["O", "2i", 0.2583, 0.9123, 0.7934], ["O", "2i", 0.308, 0.0875, 0.0711], ["O", "2i", 0.2941, 0.2547, 0.874], ["O", "2i", 0.367, 0.2349, 0.3181], ["O", "2i", 0.3869, 0.4972, 0.1194], ["N", "2i", 0.3079, 0.3048, 0.4046], ["H", "2i", -0.0179, 0.7252, 0.0554], ["H", "2i", 0.0684, 0.9182, 0.3952], ["H", "2i", 0.2319, 0.6503, 0.0393], ["H", "2i", 0.2156, 0.7992, 0.2243], ["H", "2i", 0.2027, 0.4171, 0.5963], ["H", "2i", 0.2518, 0.965, 0.0459], ["H", "2i", 0.2497, 0.0353, 0.8105], ["H", "2i", 0.3207, 0.8684, 0.653], ["H", "2i", 0.346, 0.1426, 0.0074], ["H", "2i", 0.4106, 0.8949, 0.8386], ["S", "2i", 0.3861, 0.406, 0.8193]], "relaxed_in": "r²SCAN+rVV10", "starting_structure": "a measured one from the Crystallography Open Database"}, "ground_state": {"method": "r²SCAN+rVV10", "program": "dft", "energy_above_hull_meV_per_atom": 244, "band_gap_eV": 2.54, "magnetic_order": "none"}, "notes_on_the_results": {"notes": ["With 2% less and more volume (steps of 0.02 in ln V), and the shape and atoms relaxed, the pressure changes by +0.48 and −0.43 GPa, which is a bulk modulus of 22.6 GPa. Each 1% of volume changes a by 0.44%, b by 0.34% and c by 0.17%, and the angles too.", "The r²SCAN+rVV10 gap changes by −15 meV when squeezed and by +14 meV when stretched, so dE/d ln V is 0.72 eV and dE/dP is −32.0 meV per GPa.", "The least direct gap changes by −20 meV when squeezed and by +17 meV when stretched, so its dE/d ln V is 0.92 eV and its dE/dP is −40.5 meV per GPa.", "A slope of under 1 eV in the volume is within the method's error, so even its sign is unsure.", "The remaining notes are on the crystal's structure and ground state.", "Its volume ends 7% smaller than in the measured structure from which it began. The calculation leaves out thermal and zero-point expansion."]}, "run_times": {"this_property": ["r²SCAN+rVV10 relaxation in a fixed cell, 11 runs (56 atoms, 80 k-points): from 21 s (2 steps) to 2.1 min (9 steps) on 16 vCPUs (AMD EPYC), summing to 13 min.", "r²SCAN+rVV10 single point with band energies, 3 runs (56 atoms, bands at 37 k-points): from 17 s (18 k-points) to 18 s (24 k-points) on 16 vCPUs (AMD EPYC), summing to 52 s.", "Together these used 3.6 vCPU-hours."]}}